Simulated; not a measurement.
{"formula": "Cs5U2S4AtCl8", "space_group": "Immm", "property": "Bader charges", "method": {"name": "r²SCAN+rVV10, with Bader's analysis of the density", "program": "our DFT code", "known_error": "In our tests on over 100 crystals, our DFT code's and VASP's mean charges of an element differed by 0.01 e in the median, and by about 0.3 e at most, in perchlorates, where our DFT code's match a calculation with all the electrons."}, "notes": ["A Bader charge is not an oxidation state: in a salt it's usually smaller, and in an alloy it also counts how the atoms share the space.", "Our own script averages the atoms' charges, and gives any maximum of the density on a bond between two like atoms of a non-metal or metalloid to those atoms.", "The values leave out spin–orbit coupling.", "The remaining notes are on the crystal's structure and ground state.", "Nearly all the compounds of At from which the hull is built are copies of like elements' compounds, so a missing competing phase is likelier than usual.", "Spin–orbit coupling, left out unless a result names it, is strong in At. In our r²SCAN tests it raised four astatides' formation energies by 0.2 eV per At atom, lowered KAtF₄'s by as much, and narrowed the astatides' gaps by up to 0.9 eV.", "A partly filled 5f shell has several states in r²SCAN, and a calculation can end in one that is up to 0.1 eV per atom above the lowest, with another gap and another ranking of the magnetic orders.", "The ground state's moments on uranium are the spins alone, without the orbital moments that spin–orbit coupling brings. The real moments on uranium, and their order, may be quite different, or they may vanish.", "r²SCAN puts the filled 5f levels of uranium too high and the empty ones too low, so the real gap may be much wider than r²SCAN's, as it was by 1.5 to 2 eV in our tests of three dioxides.", "With spin–orbit coupling a gap in r²SCAN+rVV10 is usually too narrow, so it needn't be nearer the real one than the gap without.", "r²SCAN+rVV10 can choose the wrong magnetic order, or give one to a crystal that really has none."], "structure": {"cell": {"a": 7.477, "b": 10.461, "c": 17.375}, "sites": [["Cs", "2a", 0, 0, 0], ["Cs", "8l", 0, 0.259, 0.3359], ["U", "4j", 0.5, 0, 0.391], ["S", "8n", 0.2408, 0.4009, 0], ["At", "2b", 0, 0.5, 0.5], ["Cl", "8l", 0, 0.2406, 0.1396], ["Cl", "8m", 0.2572, 0, 0.2785]], "relaxed_in": "r²SCAN+rVV10", "starting_structure": "a guess, made by putting other elements into another crystal's structure, with its cell estimated from like compounds, by learned potentials and a fit to DFT's volumes"}, "values": {"mean_charges_e": {"Cs": 0.85, "U": 2.24, "S": -0.54, "At": -0.75, "Cl": -0.73}, "mean_basin_volumes_Å3": {"Cs": 38.2, "U": 18.3, "S": 28.5, "At": 64.1, "Cl": 33.2}}, "ground_state": {"method": "r²SCAN+rVV10", "program": "our DFT code", "energy_above_hull_meV_per_atom": 0, "magnetic_order": "antiferromagnetic"}, "notes_on_the_results": {"notes": ["The remaining notes are on the crystal's structure and ground state.", "Against the structure on which the magnetic orders were first compared, the lowest one's relaxation shifts atoms by up to 0.07 Å."]}, "run_times": {"this_property": ["Our DFT code, r²SCAN+rVV10 single point with Bader charges (20 atoms, 72 k-points, spin-polarised): 62 s on 16 vCPUs (AMD EPYC)."]}}